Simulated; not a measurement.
{"formula": "PbHCl3", "space_group": "P-1", "property": "orbital make-up of the electronic states", "method": {"name": "r²SCAN+rVV10, with Löwdin's projections of the states", "program": "our DFT code", "known_error": "In our tests on 61 crystals, our DFT code and VASP agreed within 0.05 eV on a centre and 1 point on a share nine times in ten, but another choice of orbitals often changes a share by 10 to 60% of itself, and typically moves a centre by 0.1 eV, or by 0.3 for an early metal's d and 0.7 for a metal's p."}, "notes": ["Our DFT code projects the states on free atoms' orbitals, made orthogonal by Löwdin's method, and our own script averages over energy, so counts and shares are approximate.", "A shell's centre is the mean energy of the middle 80% of its filled states, over all its element's atoms, and its marks are the means around their 10% and 90% points. Its count includes its share of the bonds, so a formally empty shell has one too.", "Energies are from the valence-band top, and states are counted down to −12 eV, or −17 for Pb 6s, Pb 6p and Cl 3p. A shell may have gaps between its marks, so its centre is a mean and needn't be a level. Weight in a distant band can pull a mark far out, and the centre too.", "The shares of the highest filled and the lowest empty state are means over any states that are degenerate with them. Those within 0.3 eV can differ, since a flatter band nearby can outweigh that state.", "The rest of the states lies in shells that aren't named, such as most elements' outer s, or in no orbital, as between the atoms.", "These states are calculated without spin–orbit coupling, which would split Pb 6p.", "The remaining notes are on the crystal's structure and ground state.", "Without spin–orbit coupling, the gap in r²SCAN+rVV10 of a halide of Tl or Pb is typically about 10% too narrow.", "With spin–orbit coupling a gap in r²SCAN+rVV10 is usually too narrow, so it needn't be nearer the real one than the gap without."], "structure": {"cell": {"a": 5.646, "b": 7.113, "c": 7.052, "alpha": 69.74, "beta": 85.29, "gamma": 77.35}, "sites": [["Pb", "2i", 0.2093, 0.2045, 0.0324], ["H", "2i", 0.2693, 0.647, 0.3292], ["Cl", "2i", 0.0639, 0.4789, 0.2613], ["Cl", "2i", 0.2101, 0.9186, 0.8214], ["Cl", "2i", 0.4113, 0.7598, 0.3608]], "relaxed_in": "r²SCAN+rVV10", "starting_structure": "a calculated one from the Alexandria database"}, "values": {"filled_shells": {"Pb 6s": {"electrons_per_atom": 2.0, "centre_eV": -5.84, "lower_mark_eV": -7.7, "upper_mark_eV": -0.5}, "Pb 6p": {"electrons_per_atom": 1.3, "centre_eV": null, "lower_mark_eV": null, "upper_mark_eV": -1.3}, "H 1s": {"electrons_per_atom": 0.5, "centre_eV": -5.48, "lower_mark_eV": -5.8, "upper_mark_eV": -4.9}, "Cl 3p": {"electrons_per_atom": 5.4, "centre_eV": -1.79, "lower_mark_eV": -4.5, "upper_mark_eV": -0.7}}, "shares_within_0.3_eV_of_the_valence_band_top_percent": {"Cl 3p": 78, "Pb 6s": 18, "Pb 6p": 3, "the rest": 1}, "shares_within_0.3_eV_of_the_conduction_band_bottom_percent": {"Pb 6p": 75, "Cl 3p": 11, "H 1s": 1, "Pb 6s": 1, "the rest": 12}, "shares_of_the_highest_filled_state_percent": {"Cl 3p": 77, "Pb 6s": 20, "Pb 6p": 3, "the rest": 1}, "shares_of_the_lowest_empty_state_percent": {"Pb 6p": 79, "Cl 3p": 6, "H 1s": 2, "the rest": 13}}, "ground_state": {"method": "r²SCAN+rVV10", "program": "our DFT code", "energy_above_hull_meV_per_atom": 68, "magnetic_order": "none"}, "notes_on_the_results": {"notes": ["Part of Pb 6p lies far down, among the s bands, which pull its lower mark down to −14.0 eV, and can pull its centre too, which comes out at −4.06 eV, so neither is given as a value."]}, "run_times": {"this_property": ["Our DFT code, r²SCAN+rVV10 single point with density of states (10 atoms, 80 k-points, 810-point k-mesh for the density of states): 82 s on 16 vCPUs (Intel Xeon)."]}}